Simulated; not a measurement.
{"formula": "CaAu8", "space_group": "I4/mmm", "property": "relaxed structure and formation energy", "method": {"name": "r²SCAN", "program": "dft", "known_error": "On alloys and other crystals with few anions or none in our tests, it missed measured formation enthalpies by 0.05 eV per atom and volumes by 1.5% on average. Its competing phases and elements may have used any of our builds. Put on one zero, their energies agreed within 0.13 meV per atom in nine of ten, but about one magnetic run in fifty ended in another state."}, "notes": ["A learned potential took the relaxation's first steps, and DFT finished it. No distortion of lower symmetry was looked for, except any that an order of spins or orbitals brings, so the crystal may be unstable against one.", "The values with spin–orbit coupling rest on a further run, with no atom moved. All the others leave it out.", "The hull is built from a list of measured and predicted phases of these elements, in the same method. Most of those were relaxed by a learned potential and then loosely by DFT, which in a few left the potential's cell as it was.", "In our tests the cohesive energies of 22 transition metals missed by 0.4 eV per atom on average, and a compound carries its elements' errors in proportion.", "The states at the Fermi level are averaged over about 0.1 eV.", "A label such as Au1 counts that element's sites, in the structure's order.", "The formation energy is relative to fcc Ca and fcc Au.", "Our list of phases has no other structure of this formula, so none was compared."], "values": {"formation_energy_eV_per_atom": -0.231, "energy_above_hull_meV_per_atom": 71, "cohesive_energy_eV_per_atom": 3.5, "band_gap_eV": 0.0, "states_at_fermi_level_per_eV_per_atom": 0.33, "unenhanced_sommerfeld_coefficient_mJ_per_K2_per_mol_of_atoms": 0.78, "density_g_per_cm3": 16.23, "volume_Å3_per_atom": 18.37, "magnetic_order": "none", "formation_energy_with_spin_orbit_eV_per_atom": -0.227, "band_gap_with_spin_orbit_eV": 0.0, "states_at_fermi_level_with_spin_orbit_per_eV_per_atom": 0.34, "dimensions_of_bonding": 3, "is_polar": false, "nearest_neighbours_Å": {"Au–Au": 2.87, "Ca–Au": 2.93}, "neighbours": {"Ca": "12 Au (4 at 2.93 and 8 at 3.00 Å) [cuboctahedron]", "Au1": "10 Au at 2.90 to 3.00 Å and 2 Ca at 3.00 Å [cuboctahedron]", "Au2": "11 Au at 2.87 to 3.00 Å and 1 Ca at 2.93 Å [cuboctahedron]"}, "lowest_mixture_of_other_formulas": [{"formula": "CaAu6", "space_group": "C2/c", "share_of_atoms": 0.778, "formation_energy_eV_per_atom": -0.388, "structure_is_from": "OQMD"}, {"formula": "Au", "share_of_atoms": 0.222}], "energy_above_that_mixture_meV_per_atom": 71}, "structure": {"cell": {"a": 8.737, "c": 4.331}, "sites": [["Ca", "2a", 0, 0, 0], ["Au", "8h", 0.3314, 0.3314, 0], ["Au", "8i", 0.3358, 0, 0]], "relaxed_in": "r²SCAN", "before_relaxation": {"source": "a calculated one from the Alexandria database", "space_group": "I4/mmm", "cell": {"a": 8.921, "c": 4.272}, "sites": [["Ca", "2a", 0, 0, 0], ["Au", "8h", 0.3311, 0.3311, 0], ["Au", "8i", 0.3353, 0, 0]]}}, "notes_on_the_results": {"notes": ["No lower state came from starting with parallel spins."]}, "run_times": {"relaxation_and_ground_state": ["The learned potential PET-MAD, first guess at the structure, which DFT may not use (9 atoms): 10 s on 4 vCPUs (Intel Xeon).", "r²SCAN single point, 5 runs (9 atoms): from 6 s (192 k-points, light settings) to 19 s (192 k-points, spin-polarised, light settings) on 4 vCPUs, summing to 62 s.", "r²SCAN relaxation, 2 runs (9 atoms): 8 s (320 k-points, 5 steps) and 13 s (648 k-points, 6 steps) on 16 vCPUs (AMD EPYC).", "r²SCAN single point with band energies (9 atoms, 320 k-points, bands at 140 k-points): 11 s on 16 vCPUs (Intel Xeon).", "r²SCAN single point with density of states (9 atoms, 192 k-points, 1,536-point k-mesh for the density of states): 44 s on 4 vCPUs (Intel Xeon).", "r²SCAN+SOC single point with density of states (9 atoms, 192 k-points, 1,536-point k-mesh for the density of states): 22 s on 16 vCPUs (AMD EPYC).", "Together these used 22 vCPU-minutes."]}}